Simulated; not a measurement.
{"material": "amorphous Sn₆₅Zn₂₃Si₁₂ oxide", "family": "amorphous oxide semiconductors", "design": {"base": "Sn", "second": "Zn", "second_percent": 23, "third": "Si", "third_percent": 12, "fourth": null, "fourth_percent": 0}, "nominal_atomic_percent": {"O": 63.9, "Si": 4.33, "Sn": 23.47, "Zn": 8.3}, "method": "The learned potential PET-MAD-S 1.6 cooled 6 melts of about 100 atoms (starting temperature 3200 to 3600 K) at 71 to 80 K/ps, with its pressure corrected to DFT's, to 45% of their starting temperature, and then to 300 K in a few ps. r²SCAN+rVV10 then relaxed each glass's atoms and volume at 0 K. Springs kept the hot anions from pairing. So fast a quench leaves more disorder than a real glass has, and the composition may really crystallise or unmix. VASP then calculated the cells in r²SCAN+rVV10 at one k-point, without spin. A cell counts as relaxed if no force is over 0.15 eV/Å. A learned potential proposes how the ions follow a strain or a field, and directions in which it slides are pinned. That can leave one cell's modulus a fifth too high. The moduli are Voigt's averages, an upper bound. Neighbours are counted within 1.32 times the cation's usual distance to its three nearest anions, and their means are over the cations. The mean bond length averages each kind of bond's median. The formation energy is from the elements' crystals and molecules, whose runs had their own cutoff and k-meshes, with no correction. The electrons' responses are plain r²SCAN's. ε∞ is from our DFT code, by perturbation theory on a 3×3×3 mesh, with the cells as VASP had relaxed them. The ions' part of κ is VASP's, with Born charges from a finite field at one k-point. The spectrum is VASP's, of independent electrons on a 3×3×3 mesh, with the empty bands raised by HSE06's shift. Tauc's line is fitted where α is 30,000 to 200,000 per cm, and no gap is given where it ends well below the cells' lowest transitions. The index is at 633 nm, from our DFT code's ε∞, with that spectrum's dispersion.", "check_against_measurements": {"summary": "Against measurements on dense films and bulk glasses of oxides and oxynitrides, this method's mean error, and its root-mean-square error in a change, were: density 1% low and 5% (45 cases); Young's modulus 18% low and 21% (29 cases); index 1% high and 3% (34 cases); dielectric constant κ 3% low and 37% (76 cases); Tauc gap 13% low and 23% (31 cases, and 1 with no value). Over amorphous materials of all sorts, they were 1% high and 2% for 50 bond lengths, and 1% high and 13% for 53 coordination numbers. No formation energy or thermal conductivity was compared. Those cases had ε∞ from VASP's finite field at one k-point, so the index and κ with our DFT code's ε∞ haven't been compared with measurements.", "properties": {"density": {"bar": "met", "least_change_taken_as_resolved": "12%"}, "Young's modulus": {"bar": "missed, with an error in a change of 21% (23% among films), against a bar of 11% and 64% for predicting no change", "least_change_taken_as_resolved": "26%"}, "refractive index": {"bar": "missed, with an error in a change of 4.1% among films, against a bar of 3.5% and 19% for predicting no change", "least_change_taken_as_resolved": "7%"}, "dielectric constant κ": {"bar": "missed, with an error in a change of 37% (45% among films), against a bar of 15% and 90% for predicting no change", "least_change_taken_as_resolved": "57%"}, "mean bond length": {"bar": "missed, with an error in a change of 2.7% among films, against a bar of 2% and 22% for predicting no change", "least_change_taken_as_resolved": "4%"}, "mean coordination number": {"bar": "missed, with an error in a change of 13% (15% among films), against a bar of 10% and 69% for predicting no change", "least_change_taken_as_resolved": "17%"}}}, "density_g_per_cm3": {"mean": 5.928, "standard_error": 0.07, "cells": 6}, "youngs_modulus_gpa": {"mean": 117.957, "standard_error": 4.999, "cells": 6}, "refractive_index": {"mean": 2.052, "standard_error": 0.01, "cells": 4}, "static_dielectric_constant": {"mean": 12.997, "standard_error": 0.31, "cells": 4}, "tauc_gap_ev": {"mean": 2.443, "standard_error": 0.044, "cells": 4}, "mean_coordination": {"mean": 5.327, "standard_error": 0.061, "cells": 6}, "mean_bond_length_angstrom": {"mean": 2.014, "standard_error": 0.004, "cells": 6}, "formation_energy_ev_per_atom": {"mean": -1.866, "standard_error": 0.008, "cells": 6}, "reuss_lower_bound_on_youngs_modulus_gpa": 110.473, "neighbours": {"O": {"Si": {"number": 0.271, "median_distance_angstrom": 1.629}, "Sn": {"number": 2.13, "median_distance_angstrom": 2.061}, "Zn": {"number": 0.609, "median_distance_angstrom": 2.021}}, "Si": {"O": {"number": 4.0, "median_distance_angstrom": 1.629}}, "Sn": {"O": {"number": 5.801, "median_distance_angstrom": 2.061}}, "Zn": {"O": {"number": 4.68, "median_distance_angstrom": 2.021}}}, "spectrum": {"note": "Near and below the gap it includes the defect states that so fast a quench leaves.", "photon_energy_ev": [1.4, 1.9, 2.4, 2.9, 3.4, 3.9, 4.4, 4.9, 5.4], "epsilon_2": [0.0, 0.0, 0.004, 0.093, 0.304, 0.656, 0.968, 1.141, 1.361]}, "notes_on_the_results": {"remarks": ["HSE06's highest filled and lowest empty levels at Γ, which may be a defect's, lie 2.31, 2.11, 2.61, 2.45 eV apart in the cells. It puts the six levels on each side of the gap 1.18 eV further apart, on average, than r²SCAN does.", "Tauc's line is fitted to the cells' mean r²SCAN spectrum of independent electrons, raised by that much, where α is 30,000 to 200,000 cm⁻¹. α first reaches 10,000 cm⁻¹ at 3.05 eV and 100,000 cm⁻¹ at 4.45 eV.", "The cells' own indices are 2.056, 2.046, 2.028, 2.078, and those cells' mean density is 6.008 g/cm³."]}, "run_times": ["r²SCAN response to a field in our DFT code, 4 runs (97 to 102 atoms): 27 to 32 s each on one H100."]}